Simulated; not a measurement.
{"formula": "Co2S3", "space_group": "R-3", "property": "orbital make-up of the electronic states", "method": {"name": "r²SCAN, with Löwdin's projections of the states", "program": "our DFT code", "known_error": "In our tests on 61 crystals, our DFT code and VASP agreed within 0.05 eV on a centre and 1 point on a share nine times in ten, but another choice of orbitals often changes a share by 10 to 60% of itself, and typically moves a centre by 0.1 eV, or by 0.3 for an early metal's d and 0.7 for a metal's p."}, "notes": ["Our DFT code projects the states on free atoms' orbitals, made orthogonal by Löwdin's method, and our own script averages over energy, so counts and shares are approximate.", "A shell's centre is the mean energy of the middle 80% of its filled states, over all its element's atoms, and its marks are the means around their 10% and 90% points. Its count includes its share of the bonds, so a formally empty shell has one too.", "Energies are from the Fermi level, and states are counted down to −12 eV, or −17 for S 3p. A shell may have gaps between its marks, so its centre is a mean and needn't be a level. Weight in a distant band can pull a mark far out, and the centre too.", "Densities of states are of both spins, and are converged to about 5%, except beside narrow peaks and in dips. Those at the Fermi level are averaged over about 0.1 eV, so beside a steep edge they take in its tail.", "The rest of the states lies in shells that aren't named, such as most elements' outer s, or in no orbital, as between the atoms. Most metals' empty p shells aren't projected on, so their neighbours' counts and shares take in part of that weight.", "The remaining notes are on the crystal's structure and ground state.", "Without a U, r²SCAN can turn an insulating sulfide or selenide with moments into a metal, as r²SCAN did GaV₄S₈ in our tests, though most such metals had no gap in HSE06 either.", "r²SCAN can give a metal moments that are too large, or that the real one lacks, and can choose the wrong order."], "caution": "The crystal's structure or ground state is in some doubt; see the notes after the results.", "structure": {"cell": {"a": 5.809, "c": 15.241}, "sites": [["Co", "3a", 0, 0, 0], ["Co", "3b", 0, 0, 0.5], ["Co", "6c", 0, 0, 0.1734], ["S", "18f", 0.0049, 0.3285, 0.0912]], "relaxed_in": "r²SCAN", "starting_structure": "a calculated one from the Alexandria database"}, "values": {"filled_shells": {"Co 3d": {"electrons_per_atom": 7.6, "centre_eV": -2.18, "lower_mark_eV": -4.8, "upper_mark_eV": -0.8}, "S 3p": {"electrons_per_atom": 4.5, "centre_eV": -4.05, "lower_mark_eV": -6.5, "upper_mark_eV": -1.0}}, "states_at_the_fermi_level_per_eV_per_atom": 0.38, "mean_states_per_eV_per_atom_in_ranges_from_the_fermi_level": {"−1.5 to 0 eV": 1.19, "−0.3 to 0 eV": 0.43, "0 to 0.3 eV": 0.23, "0 to 1.5 eV": 0.4}, "shares_at_the_fermi_level_percent": {"S 3p": 53, "Co 3d": 43, "the rest": 4}, "states_at_the_fermi_level_per_eV_per_atom_of_its_element": {"Co 3d": 0.41, "S 3p": 0.34}}, "ground_state": {"method": "r²SCAN", "program": "our DFT code", "energy_above_hull_meV_per_atom": 55, "magnetic_order": "ferromagnetic", "kind_of_order_is_decided_in_this_method": false}, "notes_on_the_results": {"notes": ["Within 1.5 eV of the Fermi level the density of states, per eV and atom and averaged over about 0.1 eV, is highest (2.22) at −1.30 eV. It stays above half of that from −1.63 to −0.68 eV, which reaches beyond those 1.5 eV. Within 1.5 eV of the Fermi level it is lowest (0.13) at +0.30 eV.", "The remaining notes are on the crystal's structure and ground state.", "Another structure of this formula, one from the Materials Project in space group R-3c, lies 32 meV per atom below the crystal.", "The magnetic order is undecided, since the lowest states are too close to rank with confidence."]}, "run_times": {"this_property": ["Our DFT code, r²SCAN single point with density of states (10 atoms, 8×8×8 k-mesh, 14×14×14 k-mesh for the density of states, spin-polarised): 56 s on 16 vCPUs (AMD EPYC)."]}}